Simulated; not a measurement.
{"formula": "Ag4Ni3Sb2O10", "space_group": "C2/m", "property": "Mössbauer parameters", "of": {"nucleus": "121Sb"}, "method": {"name": "r²SCAN", "program": "dft", "known_error": "In our tests its isomer shifts missed 16 measured ones by 0.5 mm/s on average, and its quadrupole couplings missed 83 measured ones of various elements, three of them Sb's, by 10% in the median."}, "notes": ["The parameters are for atoms at rest. Velocities are for the γ ray of 37.13 keV. They are calculated without the U, on the structure and in the magnetic order that r²SCAN+U gave. The coupling is eQVzz, for the ground level's tabulated quadrupole moment Q of −543 mb (Stone, IAEA, INDC(NDS)-0833, 2021).", "The hyperfine field rests on the calculated magnetic order, leaves out its orbital and dipolar parts, and isn't given as a value. At Sb in Pd₂MnSb it was 15% too large (Phys. Rev. C 13, OSTI 7362589).", "The isomer shift is against InSb, from the density at the nucleus by a straight line that is fitted to the measured shifts of 16 sites. In our tests that line put InSb itself at +0.47 mm/s, and not at zero. How well it ranks similar crystals hasn't been tested.", "Spin–orbit coupling is left out, which can move the gradients at and beside Sb. In our tests it moved some heavy elements' by next to nothing, and Bi's in Bi₂Se₃ by over half.", "The gradients are those of the magnetic state, whose order, uneven filling of the orbitals or slight distortion can give a site a gradient or an asymmetry that the structure's symmetry forbids.", "The remaining notes are on the crystal's structure and ground state.", "In our tests on oxides of divalent Mn or Ni, the gap in r²SCAN with a U was mostly too narrow, by up to 1.8 eV.", "r²SCAN+U can choose the wrong magnetic order, or give one to a crystal that really has none."], "structure": {"cell": {"a": 5.312, "b": 15.271, "c": 6.505, "beta": 105.9}, "sites": [["Ag", "4g", 0, 0.1002, 0], ["Ag", "4g", 0, 0.3019, 0], ["Ni", "2c", 0, 0, 0.5], ["Ni", "4h", 0, 0.1999, 0.5], ["Sb", "4h", 0, 0.3992, 0.5], ["O", "4i", 0.3996, 0, 0.6651], ["O", "8j", 0.1065, 0.3039, 0.334], ["O", "8j", 0.1238, 0.1, 0.3352]], "relaxed_in": "r²SCAN+U (U = 2.4 eV on Ni)", "starting_structure": "a guess, made by putting other elements into another crystal's structure, and relaxing or resizing it with learned potentials"}, "values": {"sites": {"Sb": {"isomer_shift_mm_per_s": 6.94, "quadrupole_coupling_mm_per_s": -2.85, "Vzz_1e21_V_per_m2": 6.5, "asymmetry": 0.14, "Vzz_axis": "along c", "contact_hyperfine_field_T": null}}}, "ground_state": {"method": "r²SCAN+U", "program": "dft", "energy_above_hull_meV_per_atom": 0, "magnetic_order": "antiferromagnetic"}, "notes_on_the_results": {"notes": ["At Sb the calculation gives a contact hyperfine field of size 2.7 T.", "By Löwdin's projections, Sb's valence shell holds 1.04 s and 1.80 p electrons, of which the p orbital along the axis of Vzz holds 0.59 electrons, and the two across it 0.60 each on average. These counts move charge from anions to cations, so they compare only between sites with like neighbours, and to about 0.03 electron. In our tests an imbalance of under 0.2 electron followed the gradient poorly. In a few test crystals an s electron was worth about −19 mm/s of shift, and a p electron +1."]}, "run_times": {"this_property": ["r²SCAN single point, 2 runs (38 atoms, spin-polarised): 24 s (24 k-points) and 58 s (96 k-points) on 16 vCPUs (AMD EPYC).", "r²SCAN single point with electric field gradients (38 atoms, 96 k-points, spin-polarised): 2.7 min on 16 vCPUs (AMD EPYC).", "r²SCAN single point (38 atoms, 96 k-points, spin-polarised): 3.7 min on 16 vCPUs (AMD EPYC).", "Together these used 2.1 vCPU-hours."]}}